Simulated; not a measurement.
{"material": "amorphous Tm₂O₃ on Si", "family": "amorphous insulators on silicon, germanium and other cubic channels", "design": {"channel": "Si", "host": "Tm", "guest": null, "share": 0.1, "nitrogen": 0}, "what": "one periodic stack of amorphous Tm₂O₃ and Si(001), with two interfaces", "formula": "Tm44O82Si88", "method": "A stack is periodic, with two abrupt interfaces on Si(001), and has no native oxide, interlayer, hydrogen or fixed charge. The insulator has just enough extra anions to take the electrons of the faces' cut bonds. The insulator was melted and quenched between the faces by the learned potential PET-MAD, with every mass set to 25 u, under restraints that keep the channel whole, its back bonds free of anions, the anions apart and the film unpolarised. Then r²SCAN relaxed it for up to about eight steps at one k-point, with the channel's inner planes held, and lined up the two sides by the potentials at their atoms. The insulator's edges are medians over 6 cells of the glass alone, which PET-MAD quenched and r²SCAN relaxed. They are from PBE0 with 1/ε∞ of exact exchange, in one snapshot of PET-MAD's zero-point and 300 K vibrations. The channel's edges are HSE06's at r²SCAN's lattice, with the valence edge raised as spin–orbit coupling raises r²SCAN's. The code is our DFT code, but for the channel's lattice and spin–orbit shift and the glass's ε∞, which are VASP's.", "check_against_measurements": {"summary": "This method failed its check, against internal photoemission from one group on 12 channels and photoemission from seven groups on silicon. Between channels, a change in the insulator's conduction edge over the channel's valence edge was 0.68 eV off (root mean square), where 0.5 was allowed and predicting no change gives 0.70. A change of insulator was 0.69 eV off for electrons, against 0.64, and 0.87 for holes, against 0.92. Without silica, both were about twice as far off as predicting no change. Against internal photoemission, the conduction edges of insulators other than silica lay 0.5 eV too low on silicon, on average, and 0.5 eV too high on germanium. Barriers for holes were 0.7 eV too high on average, and Al₂O₃'s and HfO₂'s on silicon 0.9 to 2.3 eV too high. Nine of the alloy channels weren't compared, SiGe among them. The channel's gap, which the barrier for electrons subtracts, is unchecked, as are the density, the permittivity and the bonds.", "properties": {}}, "known_limit": "Where our DFT code holds a lanthanide's 4f shell in the core, it uses pslibrary's PAW files with an added f projector. That projector was set by agreement with VASP, so a repeat in VASP isn't wholly independent.", "caveats": ["The potential feels no long-range field, and it sets where the ions near the interface end up, and so the interface's dipole. Melting eight pairs again in r²SCAN moved their mean barriers by up to 0.7 eV, and the standard errors leave that out.", "A stack has a gap if r²SCAN gives it over 0.3 eV at its one k-point. The others are averaged in, and the mean is unsound if they are the majority.", "The learned potential treated Tm as Lu. DFT has Tm with its 4f shell in the core, so the edges leave out any 4f levels.", "By our own rule, a cell is partly crystallised if its cations' strongest Bragg peak is over half a perfect crystal's. Glassy ones have 0.15 to 0.4 of it, and some lie between.", "The hybrid's gaps of these glasses can miss those of real films by about 2 eV either way. Silica's is 9.9 eV against a measured 8.9 (Afanas'ev and Stesmans, 2000)."], "this_stack": {"electron_barrier_ev": 1.822, "hole_barrier_ev": 2.718, "r2scan_gap_at_one_k_point_ev": 1.242}, "mean_of_all_stacks": {"electron_barrier_ev": 1.926, "hole_barrier_ev": 2.613, "percent_with_a_gap": 90.0}, "partly_crystallised": false, "strongest_bragg_peak_of_the_cations": 0.277, "mean_atom_of_the_channel_faces": {"bonds_to_insulator_anions": 2.0, "bonds_to_insulator_cations": 0.0, "bonds_along_the_face": 0.0, "share_with_under_four_bonds": 0.0}, "largest_force_left_ev_angstrom": 0.175, "quench_ps": 13.8, "structure_from_learned_potential": {"lattice_angstrom": [[10.88, 0.0, 0.0], [0.0, 10.88, 0.0], [0.0, 0.0, 30.714]], "sites_fractional": [["Si", 0.0223, 0.0226, 0.438], ["Si", 0.2297, 0.2263, 0.4379], ["Si", 0.986, 0.4957, 0.4372], ["Si", 0.2646, 0.7895, 0.4517], ["Si", 0.478, 0.988, 0.4422], ["Si", 0.7793, 0.2926, 0.4491], ["Si", 0.5213, 0.5341, 0.4405], ["Si", 0.7338, 0.7332, 0.4428], ["Si", 0.1251, 0.3767, 0.3971], ["Si", 0.3721, 0.1205, 0.3945], ["Si", 0.13, 0.8773, 0.3979], ["Si", 0.3674, 0.639, 0.4032], ["Si", 0.6289, 0.3817, 0.3994], ["Si", 0.8703, 0.1357, 0.4021], ["Si", 0.624, 0.8785, 0.4008], ["Si", 0.8704, 0.6298, 0.3954], ["Si", 0.9982, 0.2506, 0.3543], ["Si", 0.2491, 0.9979, 0.3515], ["Si", 0.0025, 0.7523, 0.3542], ["Si", 0.2532, 0.505, 0.356], ["Si", 0.5027, 0.252, 0.355], ["Si", 0.75, 0.0039, 0.3567], ["Si", 0.4989, 0.7526, 0.3557], ["Si", 0.75, 0.5011, 0.3525], ["Si", 0.125, 0.125, 0.3099], ["Si", 0.375, 0.375, 0.3099], ["Si", 0.125, 0.625, 0.3099], ["Si", 0.375, 0.875, 0.3099], ["Si", 0.625, 0.125, 0.3099], ["Si", 0.875, 0.375, 0.3099], ["Si", 0.625, 0.625, 0.3099], ["Si", 0.875, 0.875, 0.3099], ["Si", 0.0, 0.0, 0.2657], ["Si", 0.25, 0.25, 0.2657], ["Si", 0.0, 0.5, 0.2657], ["Si", 0.25, 0.75, 0.2657], ["Si", 0.5, 0.0, 0.2657], ["Si", 0.75, 0.25, 0.2657], ["Si", 0.5, 0.5, 0.2657], ["Si", 0.75, 0.75, 0.2657], ["Si", 0.125, 0.375, 0.2214], ["Si", 0.375, 0.125, 0.2214], ["Si", 0.125, 0.875, 0.2214], ["Si", 0.375, 0.625, 0.2214], ["Si", 0.625, 0.375, 0.2214], ["Si", 0.875, 0.125, 0.2214], ["Si", 0.625, 0.875, 0.2214], ["Si", 0.875, 0.625, 0.2214], ["Si", 0.0, 0.25, 0.1771], ["Si", 0.25, 0.0, 0.1771], ["Si", 0.0, 0.75, 0.1771], ["Si", 0.25, 0.5, 0.1771], ["Si", 0.5, 0.25, 0.1771], ["Si", 0.75, 0.0, 0.1771], ["Si", 0.5, 0.75, 0.1771], ["Si", 0.75, 0.5, 0.1771], ["Si", 0.125, 0.125, 0.1328], ["Si", 0.375, 0.375, 0.1328], ["Si", 0.125, 0.625, 0.1328], ["Si", 0.375, 0.875, 0.1328], ["Si", 0.625, 0.125, 0.1328], ["Si", 0.875, 0.375, 0.1328], ["Si", 0.625, 0.625, 0.1328], ["Si", 0.875, 0.875, 0.1328], ["Si", 0.9974, 0.0024, 0.0868], ["Si", 0.2458, 0.2522, 0.0872], ["Si", 0.9995, 0.4987, 0.0891], ["Si", 0.2536, 0.7456, 0.0873], ["Si", 0.5032, 0.9974, 0.0908], ["Si", 0.7476, 0.2509, 0.0875], ["Si", 0.4978, 0.5008, 0.0852], ["Si", 0.7505, 0.7496, 0.0874], ["Si", 0.1122, 0.3717, 0.0417], ["Si", 0.3767, 0.1201, 0.0485], ["Si", 0.1209, 0.8686, 0.0448], ["Si", 0.3739, 0.6247, 0.0376], ["Si", 0.6207, 0.3691, 0.0406], ["Si", 0.8699, 0.1276, 0.041], ["Si", 0.6242, 0.8767, 0.0444], ["Si", 0.8797, 0.6247, 0.0442], ["Si", 0.9639, 0.276, 0.9918], ["Si", 0.2654, 0.9833, 0.0054], ["Si", 0.0219, 0.7249, 0.9964], ["Si", 0.2176, 0.5109, 0.9979], ["Si", 0.5165, 0.2074, 0.9998], ["Si", 0.7301, 0.0107, 0.9968], ["Si", 0.4785, 0.7888, 0.9972], ["Si", 0.7659, 0.488, 0.0018], ["Tm", 0.5696, 0.0564, 0.6553], ["O", 0.2513, 0.2689, 0.6221], ["Tm", 0.3708, 0.6459, 0.836], ["O", 0.6103, 0.2457, 0.6324], ["O", 0.5904, 0.6966, 0.6869], ["O", 0.3807, 0.885, 0.4634], ["Tm", 0.7537, 0.2853, 0.6901], ["Tm", 0.7528, 0.8197, 0.7002], ["O", 0.0711, 0.0743, 0.6127], ["O", 0.2526, 0.1649, 0.769], ["O", 0.9138, 0.1761, 0.7961], ["O", 0.283, 0.424, 0.6954], ["O", 0.8313, 0.6859, 0.7485], ["O", 0.7479, 0.9106, 0.8416], ["O", 0.2534, 0.8266, 0.6167], ["Tm", 0.755, 0.0463, 0.7786], ["O", 0.9422, 0.7901, 0.6614], ["O", 0.9169, 0.6143, 0.5505], ["Tm", 0.4426, 0.5175, 0.5548], ["O", 0.4044, 0.5853, 0.8978], ["O", 0.991, 0.9923, 0.892], ["Tm", 0.6829, 0.2899, 0.5706], ["O", 0.4257, 0.5155, 0.6244], ["O", 0.377, 0.0009, 0.8761], ["O", 0.0209, 0.4645, 0.7737], ["O", 0.8001, 0.9618, 0.9536], ["O", 0.446, 0.9676, 0.6063], ["Tm", 0.055, 0.0602, 0.5421], ["Tm", 0.9722, 0.1723, 0.8691], ["Tm", 0.3029, 0.1436, 0.9107], ["O", 0.6287, 0.6307, 0.4576], ["Tm", 0.144, 0.7846, 0.6788], ["O", 0.7938, 0.2773, 0.8672], ["O", 0.4742, 0.4709, 0.4848], ["Tm", 0.5964, 0.2996, 0.8472], ["Tm", 0.9254, 0.6165, 0.621], ["O", 0.9476, 0.2217, 0.688], ["O", 0.1244, 0.1269, 0.454], ["Tm", 0.4401, 0.7788, 0.6433], ["O", 0.6528, 0.8588, 0.7632], ["O", 0.1483, 0.9818, 0.6925], ["O", 0.248, 0.5, 0.8105], ["Tm", 0.0568, 0.4541, 0.5364], ["Tm", 0.868, 0.3698, 0.8041], ["O", 0.5915, 0.1147, 0.8142], ["O", 0.2155, 0.757, 0.8318], ["O", 0.5493, 0.78, 0.9519], ["O", 0.0829, 0.977, 0.7903], ["O", 0.966, 0.886, 0.5652], ["O", 0.8902, 0.3925, 0.4599], ["O", 0.0989, 0.6893, 0.7446], ["Tm", 0.3463, 0.8768, 0.5543], ["O", 0.7406, 0.6953, 0.6126], ["O", 0.4, 0.1467, 0.6841], ["O", 0.3039, 0.2697, 0.4807], ["O", 0.8825, 0.957, 0.7347], ["Tm", 0.9891, 0.7659, 0.5115], ["O", 0.4703, 0.3182, 0.7835], ["Tm", 0.9854, 0.8247, 0.7713], ["O", 0.9825, 0.7954, 0.952], ["Tm", 0.8681, 0.8333, 0.8913], ["Tm", 0.2154, 0.4788, 0.6318], ["O", 0.2008, 0.0482, 0.9627], ["O", 0.8217, 0.4847, 0.659], ["O", 0.7941, 0.7648, 0.4898], ["O", 0.6499, 0.1369, 0.723], ["O", 0.547, 0.741, 0.8442], ["Tm", 0.8066, 0.457, 0.903], ["O", 0.1202, 0.6185, 0.9823], ["Tm", 0.5901, 0.6426, 0.9093], ["O", 0.8457, 0.1974, 0.5901], ["O", 0.4447, 0.6078, 0.7691], ["O", 0.9379, 0.7415, 0.8308], ["O", 0.8648, 0.3871, 0.976], ["O", 0.1686, 0.1886, 0.8613], ["O", 0.7692, 0.6565, 0.8821], ["O", 0.6476, 0.4883, 0.5698], ["O", 0.0324, 0.4446, 0.6036], ["O", 0.4385, 0.2313, 0.9557], ["O", 0.3238, 0.7142, 0.6974], ["Tm", 0.4748, 0.7948, 0.743], ["O", 0.2473, 0.4651, 0.556], ["Tm", 0.2773, 0.2512, 0.5531], ["Tm", 0.4216, 0.411, 0.9242], ["O", 0.5267, 0.0716, 0.4813], ["Tm", 0.4281, 0.3275, 0.6626], ["Tm", 0.0032, 0.2553, 0.6224], ["O", 0.2491, 0.05, 0.5497], ["Tm", 0.5405, 0.9427, 0.8427], ["O", 0.7078, 0.2689, 0.4949], ["Tm", 0.2612, 0.0498, 0.6404], ["Tm", 0.0714, 0.5883, 0.8262], ["Tm", 0.9354, 0.5424, 0.7198], ["Tm", 0.2396, 0.9514, 0.8262], ["O", 0.0493, 0.5713, 0.4764], ["O", 0.6867, 0.4673, 0.8178], ["O", 0.3996, 0.291, 0.8711], ["O", 0.4745, 0.9168, 0.691], ["Tm", 0.2595, 0.5651, 0.7395], ["O", 0.3644, 0.8837, 0.9871], ["O", 0.7171, 0.5624, 0.9604], ["Tm", 0.2773, 0.3049, 0.816], ["O", 0.0783, 0.2588, 0.5417], ["O", 0.2557, 0.428, 0.9575], ["O", 0.7329, 0.956, 0.6493], ["Tm", 0.5814, 0.464, 0.759], ["Tm", 0.9135, 0.9565, 0.6267], ["Tm", 0.7047, 0.6683, 0.5488], ["O", 0.6261, 0.1139, 0.9838], ["O", 0.4789, 0.2938, 0.5495], ["Tm", 0.505, 0.266, 0.4833], ["O", 0.7864, 0.4067, 0.7423], ["O", 0.9847, 0.9584, 0.4834], ["Tm", 0.0024, 0.002, 0.9595], ["O", 0.581, 0.4127, 0.6933], ["O", 0.9646, 0.4589, 0.8605], ["O", 0.2031, 0.7766, 0.4999], ["O", 0.4062, 0.9376, 0.7877], ["O", 0.4868, 0.7154, 0.5601], ["Tm", 0.6355, 0.5468, 0.6447], ["Tm", 0.4493, 0.1255, 0.7542], ["Tm", 0.0613, 0.1079, 0.7403], ["O", 0.9928, 0.2049, 0.9459], ["O", 0.6072, 0.4276, 0.9024], ["O", 0.0873, 0.5919, 0.666], ["Tm", 0.732, 0.716, 0.8137]]}, "structure_after_r2scan": {"lattice_angstrom": [[10.88, 0.0, 0.0], [0.0, 10.88, 0.0], [0.0, 0.0, 30.714]], "sites_fractional": [["Si", 0.0214, 0.0219, 0.4407], ["Si", 0.228, 0.2246, 0.4375], ["Si", 0.9843, 0.496, 0.4374], ["Si", 0.2648, 0.784, 0.4506], ["Si", 0.4758, 0.9842, 0.4441], ["Si", 0.781, 0.2911, 0.4464], ["Si", 0.5262, 0.5327, 0.4397], ["Si", 0.7343, 0.7333, 0.4451], ["Si", 0.1246, 0.3772, 0.3976], ["Si", 0.3723, 0.1187, 0.3951], ["Si", 0.1276, 0.8768, 0.3993], ["Si", 0.3702, 0.6367, 0.4031], ["Si", 0.6317, 0.383, 0.3975], ["Si", 0.8729, 0.1335, 0.4022], ["Si", 0.6245, 0.8782, 0.4026], ["Si", 0.87, 0.6321, 0.3964], ["Si", 0.999, 0.2503, 0.3542], ["Si", 0.248, 0.9963, 0.3519], ["Si", 0.0025, 0.7524, 0.3543], ["Si", 0.2534, 0.5042, 0.3558], ["Si", 0.5023, 0.251, 0.3547], ["Si", 0.7498, 0.0031, 0.3568], ["Si", 0.5003, 0.7534, 0.3559], ["Si", 0.7526, 0.5038, 0.3519], ["Si", 0.125, 0.125, 0.3099], ["Si", 0.375, 0.375, 0.3099], ["Si", 0.125, 0.625, 0.3099], ["Si", 0.375, 0.875, 0.3099], ["Si", 0.625, 0.125, 0.3099], ["Si", 0.875, 0.375, 0.3099], ["Si", 0.625, 0.625, 0.3099], ["Si", 0.875, 0.875, 0.3099], ["Si", 0.0, 0.0, 0.2657], ["Si", 0.25, 0.25, 0.2657], ["Si", 0.0, 0.5, 0.2657], ["Si", 0.25, 0.75, 0.2657], ["Si", 0.5, 0.0, 0.2657], ["Si", 0.75, 0.25, 0.2657], ["Si", 0.5, 0.5, 0.2657], ["Si", 0.75, 0.75, 0.2657], ["Si", 0.125, 0.375, 0.2214], ["Si", 0.375, 0.125, 0.2214], ["Si", 0.125, 0.875, 0.2214], ["Si", 0.375, 0.625, 0.2214], ["Si", 0.625, 0.375, 0.2214], ["Si", 0.875, 0.125, 0.2214], ["Si", 0.625, 0.875, 0.2214], ["Si", 0.875, 0.625, 0.2214], ["Si", 0.0, 0.25, 0.1771], ["Si", 0.25, 0.0, 0.1771], ["Si", 0.0, 0.75, 0.1771], ["Si", 0.25, 0.5, 0.1771], ["Si", 0.5, 0.25, 0.1771], ["Si", 0.75, 0.0, 0.1771], ["Si", 0.5, 0.75, 0.1771], ["Si", 0.75, 0.5, 0.1771], ["Si", 0.125, 0.125, 0.1328], ["Si", 0.375, 0.375, 0.1328], ["Si", 0.125, 0.625, 0.1328], ["Si", 0.375, 0.875, 0.1328], ["Si", 0.625, 0.125, 0.1328], ["Si", 0.875, 0.375, 0.1328], ["Si", 0.625, 0.625, 0.1328], ["Si", 0.875, 0.875, 0.1328], ["Si", 0.9988, 0.0016, 0.0877], ["Si", 0.2457, 0.2526, 0.088], ["Si", 0.0004, 0.498, 0.0889], ["Si", 0.2536, 0.746, 0.0882], ["Si", 0.5037, 0.9968, 0.0914], ["Si", 0.7472, 0.2516, 0.088], ["Si", 0.4989, 0.5001, 0.086], ["Si", 0.7522, 0.7483, 0.0881], ["Si", 0.1158, 0.3715, 0.0418], ["Si", 0.3749, 0.1194, 0.0498], ["Si", 0.1214, 0.8683, 0.0454], ["Si", 0.376, 0.6258, 0.04], ["Si", 0.6195, 0.3687, 0.0407], ["Si", 0.8728, 0.1287, 0.0431], ["Si", 0.6269, 0.8758, 0.046], ["Si", 0.8802, 0.6246, 0.044], ["Si", 0.9679, 0.2735, 0.9935], ["Si", 0.2686, 0.9811, 0.0063], ["Si", 0.0249, 0.7231, 0.9968], ["Si", 0.225, 0.5126, 0.0001], ["Si", 0.5158, 0.2033, 0.0016], ["Si", 0.7338, 0.0118, 0.0002], ["Si", 0.482, 0.7857, 0.0], ["Si", 0.7682, 0.485, 0.0023], ["Tm", 0.58, 0.022, 0.6515], ["O", 0.2736, 0.2583, 0.6202], ["Tm", 0.3842, 0.6338, 0.8359], ["O", 0.6253, 0.2164, 0.6283], ["O", 0.6228, 0.6219, 0.701], ["O", 0.3776, 0.8812, 0.4648], ["Tm", 0.7585, 0.2499, 0.69], ["Tm", 0.7498, 0.7838, 0.691], ["O", 0.0728, 0.0896, 0.6168], ["O", 0.2649, 0.1436, 0.7732], ["O", 0.9318, 0.1672, 0.7956], ["O", 0.3069, 0.4072, 0.6927], ["O", 0.8472, 0.6636, 0.7466], ["O", 0.7584, 0.9063, 0.8416], ["O", 0.2592, 0.7482, 0.611], ["Tm", 0.7655, 0.0235, 0.777], ["O", 0.9566, 0.7689, 0.6698], ["O", 0.9158, 0.6145, 0.552], ["Tm", 0.4591, 0.5, 0.5525], ["O", 0.4183, 0.5785, 0.8987], ["O", 0.9992, 0.9917, 0.8928], ["Tm", 0.691, 0.2732, 0.5651], ["O", 0.4496, 0.5064, 0.6244], ["O", 0.384, 0.993, 0.8714], ["O", 0.0395, 0.4476, 0.77], ["O", 0.806, 0.9644, 0.9577], ["O", 0.4246, 0.936, 0.6112], ["Tm", 0.0273, 0.0587, 0.5499], ["Tm", 0.982, 0.1703, 0.8697], ["Tm", 0.3123, 0.1318, 0.9096], ["O", 0.6307, 0.6283, 0.4596], ["Tm", 0.1635, 0.7593, 0.6759], ["O", 0.8048, 0.2784, 0.8642], ["O", 0.4779, 0.4635, 0.4828], ["Tm", 0.6069, 0.2993, 0.8429], ["Tm", 0.942, 0.6107, 0.6202], ["O", 0.9501, 0.1856, 0.6841], ["O", 0.1259, 0.1249, 0.4551], ["Tm", 0.4497, 0.7324, 0.6346], ["O", 0.6779, 0.8396, 0.762], ["O", 0.1489, 0.9598, 0.6873], ["O", 0.2608, 0.4896, 0.8101], ["Tm", 0.0798, 0.45, 0.5335], ["Tm", 0.8812, 0.3635, 0.802], ["O", 0.6058, 0.1073, 0.8124], ["O", 0.2317, 0.7478, 0.8321], ["O", 0.5521, 0.77, 0.955], ["O", 0.0878, 0.9571, 0.7889], ["O", 0.0016, 0.87, 0.5704], ["O", 0.8887, 0.3922, 0.4598], ["O", 0.1237, 0.6783, 0.7464], ["Tm", 0.325, 0.8557, 0.5541], ["O", 0.7439, 0.6767, 0.621], ["O", 0.4146, 0.1162, 0.6835], ["O", 0.3048, 0.2684, 0.4799], ["O", 0.9045, 0.9657, 0.7291], ["Tm", 0.994, 0.767, 0.5135], ["O", 0.4832, 0.3144, 0.7829], ["Tm", 0.99, 0.8092, 0.7611], ["O", 0.9864, 0.7925, 0.952], ["Tm", 0.8892, 0.8263, 0.8853], ["Tm", 0.2385, 0.4746, 0.6292], ["O", 0.2066, 0.0432, 0.963], ["O", 0.8488, 0.4439, 0.6523], ["O", 0.7939, 0.7645, 0.4925], ["O", 0.6548, 0.1069, 0.7224], ["O", 0.5607, 0.7325, 0.8432], ["Tm", 0.8186, 0.4551, 0.9017], ["O", 0.1251, 0.6177, 0.9838], ["Tm", 0.6017, 0.6422, 0.9091], ["O", 0.8655, 0.1927, 0.5782], ["O", 0.4527, 0.5978, 0.7692], ["O", 0.9488, 0.7374, 0.8249], ["O", 0.8691, 0.3846, 0.9781], ["O", 0.1763, 0.1932, 0.8636], ["O", 0.785, 0.6518, 0.8819], ["O", 0.6637, 0.4735, 0.5691], ["O", 0.0548, 0.452, 0.6002], ["O", 0.4399, 0.2217, 0.9567], ["O", 0.3446, 0.7, 0.6959], ["Tm", 0.495, 0.7739, 0.7401], ["O", 0.2672, 0.4529, 0.5555], ["Tm", 0.2832, 0.2329, 0.5502], ["Tm", 0.4372, 0.4032, 0.9249], ["O", 0.5216, 0.0646, 0.4846], ["Tm", 0.4411, 0.2988, 0.659], ["Tm", 0.9958, 0.2696, 0.6198], ["O", 0.2419, 0.0348, 0.5577], ["Tm", 0.5541, 0.9321, 0.8411], ["O", 0.7089, 0.2591, 0.4915], ["Tm", 0.262, 0.0526, 0.6368], ["Tm", 0.0862, 0.5861, 0.8209], ["Tm", 0.9474, 0.5199, 0.7166], ["Tm", 0.2568, 0.9395, 0.8191], ["O", 0.0482, 0.5716, 0.4767], ["O", 0.7027, 0.475, 0.8125], ["O", 0.4149, 0.2808, 0.8714], ["O", 0.5534, 0.8455, 0.6798], ["Tm", 0.2745, 0.5458, 0.7379], ["O", 0.3703, 0.883, 0.9894], ["O", 0.7207, 0.5552, 0.9599], ["Tm", 0.2915, 0.2963, 0.817], ["O", 0.0896, 0.2585, 0.5429], ["O", 0.2745, 0.4333, 0.9603], ["O", 0.7609, 0.953, 0.6496], ["Tm", 0.6011, 0.4683, 0.751], ["Tm", 0.9507, 0.9774, 0.6567], ["Tm", 0.7144, 0.6612, 0.5519], ["O", 0.6281, 0.1127, 0.9868], ["O", 0.4873, 0.2856, 0.5463], ["Tm", 0.507, 0.2598, 0.4788], ["O", 0.8012, 0.3834, 0.7387], ["O", 0.9812, 0.9603, 0.4865], ["Tm", 0.0048, 0.9983, 0.9601], ["O", 0.5953, 0.3714, 0.6919], ["O", 0.9739, 0.4618, 0.8571], ["O", 0.2054, 0.7652, 0.4995], ["O", 0.4289, 0.9267, 0.7822], ["O", 0.5034, 0.6997, 0.5618], ["Tm", 0.6561, 0.5079, 0.6445], ["Tm", 0.4685, 0.123, 0.7553], ["Tm", 0.0679, 0.1013, 0.7457], ["O", 0.9961, 0.2037, 0.9473], ["O", 0.6197, 0.4265, 0.8983], ["O", 0.1041, 0.5664, 0.6699], ["Tm", 0.7472, 0.6922, 0.8115]]}, "definitions": "The barrier for holes is the channel's valence edge less the insulator's, and that for electrons is the insulator's conduction edge less the channel's. By our own rule, the glass's valence edge passes over one filled level for every 20 anions, which in oxides usually puts it 0.2 to 0.7 eV under the highest, and with nitrogen can put it further. Its conduction edge passes over up to as many empty levels that are spread over fewer than ten atoms.", "run_times": ["r²SCAN and HSE06 on the channel's crystal in our DFT code (8 atoms): 26 s on 16 vCPUs (Intel Xeon).", "melt, quench and vibrations of the glass with PET-MAD, 6 runs (100 atoms): 1,040 to 2,305 s each on 4 vCPUs (AMD EPYC, Intel Xeon).", "r²SCAN relaxation of the glass in our DFT code, 6 runs (100 atoms): 101 to 878 s each on 16 vCPUs (AMD EPYC, Intel Xeon).", "levels of the glass in our DFT code, once with HSE06 and twice with dielectric-dependent PBE0, 6 runs (100 atoms): 205 to 472 s each on 16 vCPUs (AMD EPYC, Intel Xeon).", "melt and quench of the insulator on the channel with PET-MAD, 10 runs (214 atoms): 409 to 1,300 s each on 16 vCPUs (AMD EPYC, Intel Xeon).", "r²SCAN relaxation of the stack in our DFT code, 10 runs (214 atoms): 147 to 475 s each on 16 vCPUs (AMD EPYC, Intel Xeon)."]}